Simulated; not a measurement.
{"formula": "C14H8AgN3O3", "space_group": "P-1", "property": "Bader charges", "method": {"name": "r²SCAN+rVV10, with Bader's analysis of an all-electron density by linearised augmented plane waves (LAPW), on the structure that was relaxed by PAW", "program": "dft", "known_error": "We give no figure for the error by LAPW, which is used since the crystal has a C–C bond under 1.3 Å. How the electrons of a short C–C bond, triple or double, are divided between its two carbons is sensitive to the method and the basis, so those carbons' own charges are less sure than an element's mean."}, "notes": ["Sites are numbered by element in the order of the structure's list, and are given only where an element's atoms differ by 0.05 e or more.", "A Bader charge is not an oxidation state: in a salt it's usually smaller, and in an alloy it also counts how the atoms share the space.", "Our own script averages the atoms' charges, and gives any maximum of the density on a bond between two like atoms of a non-metal or metalloid to those atoms.", "The remaining notes are on the crystal's structure and ground state.", "r²SCAN+rVV10 puts Cu's and Ag's filled d levels too high, so such a compound's gap is typically 0.6 to 1.1 eV too narrow, and can close."], "caution": "The crystal's structure or ground state is in some doubt; see the notes after the results.", "structure": {"cell": {"a": 6.969, "b": 10.105, "c": 10.403, "alpha": 112.79, "beta": 95.1, "gamma": 106.18}, "sites": [["Ag", "2i", 0.1651, 0.0672, 0.1761], ["C", "2i", 0.0388, 0.6966, 0.3656], ["C", "2i", 0.0597, 0.7529, 0.6134], ["C", "2i", 0.0951, 0.223, 0.6239], ["C", "2i", 0.1145, 0.682, 0.4855], ["C", "2i", 0.1502, 0.1605, 0.4936], ["C", "2i", 0.2979, 0.0882, 0.4852], ["C", "2i", 0.3783, 0.5783, 0.9058], ["C", "2i", 0.3694, 0.6504, 0.0476], ["C", "2i", 0.4202, 0.1158, 0.9483], ["C", "2i", 0.4293, 0.0323, 0.4955], ["C", "2i", 0.4703, 0.8066, 0.1216], ["C", "2i", 0.487, 0.6643, 0.8415], ["C", "2i", 0.4945, 0.5948, 0.6957], ["C", "2i", 0.4974, 0.5328, 0.5695], ["O", "2i", 0.054, 0.2743, 0.924], ["O", "2i", 0.0845, 0.8512, 0.9591], ["O", "2i", 0.0829, 0.3921, 0.1534], ["N", "2i", 0.0197, 0.2747, 0.0393], ["N", "2i", 0.0688, 0.1684, 0.3748], ["N", "2i", 0.4112, 0.1833, 0.085], ["H", "2i", 0.1158, 0.7454, 0.7101], ["H", "2i", 0.0801, 0.6445, 0.2648], ["H", "2i", 0.157, 0.2075, 0.7141], ["H", "2i", 0.2164, 0.6177, 0.4813], ["H", "2i", 0.3017, 0.457, 0.8455], ["H", "2i", 0.2831, 0.5832, 0.0967], ["H", "2i", 0.337, -0.0059, 0.8938], ["H", "2i", 0.4654, 0.8689, 0.2317]], "relaxed_in": "r²SCAN+rVV10", "starting_structure": "a measured one from the Crystallography Open Database"}, "values": {"mean_charges_e": {"Ag": 0.66, "C": 0.14, "O": -0.58, "N": -0.52, "H": 0.08}, "charges_of_unlike_sites_e": {"C1": 0.01, "C2": 0.55, "C3": 0.0, "C4": 0.0, "C5": 0.61, "C6": -0.08, "C7": 0.02, "C8": 0.0, "C9": 0.57, "C10": -0.11, "C11": -0.01, "C12": 0.6, "C13": -0.08, "C14": -0.1, "O1": -0.57, "O2": -0.63, "O3": -0.55, "N1": 0.9, "N2": -1.23, "N3": -1.23}, "mean_basin_volumes_Å3": {"Ag": 22.3, "C": 11.6, "O": 15.3, "N": 10.7, "H": 6.1}}, "ground_state": {"method": "r²SCAN+rVV10", "program": "dft", "energy_above_hull_meV_per_atom": 514, "magnetic_order": "none"}, "notes_on_the_results": {"notes": ["The remaining notes are on the crystal's structure and ground state.", "The crystal's relaxation moved far from the starting structure.", "Its volume ends 7% smaller than in the measured structure from which it began. The calculation leaves out thermal and zero-point expansion."]}, "run_times": {"this_property": ["r²SCAN+rVV10 all-electron LAPW single point with Bader charges (58 atoms, 80 k-points): 6.8 min on 16 vCPUs (Intel Xeon)."]}}